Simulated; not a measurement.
{"formula": "Rb2Cu2NiCl6", "space_group": "P-1", "property": "relaxed structure and formation energy", "method": {"name": "r²SCAN+U+rVV10 (U = 2.4 eV on Ni)", "program": "dft", "known_error": "On oxides and halides with a U in our tests, it missed measured formation enthalpies by 0.03 eV per atom and volumes by 2% on average. Its competing phases and elements may have used any of our builds. Put on one zero, their energies agreed within 0.13 meV per atom in nine of ten, but about one magnetic run in fifty ended in another state."}, "notes": ["A learned potential took the relaxation's first steps, and DFT finished it. No distortion of lower symmetry was looked for, except any that an order of spins or orbitals brings, so the crystal may be unstable against one.", "The hull is built from a list of measured and predicted phases of these elements, in the same method. Most of those were relaxed by a learned potential and then loosely by DFT, which in a few left the potential's cell as it was.", "The energies of the metals with a U, and of O₂, F₂ and Cl₂, each have a shift that is fitted to measured formation enthalpies.", "A label such as Cl1 counts that element's sites, in the structure's order.", "The formation energy is relative to bcc Rb, fcc Cu, Ni's fitted energy and Cl₂'s fitted energy.", "Our list of phases has no other structure of this formula, so none was compared.", "r²SCAN binds monovalent Cu in halides too weakly against divalent Cu and the metal, by 0.3 to 0.5 eV for each Cu atom in our tests against measurement. So it makes the real CuCl, CuBr and CuI unstable, and halides with less Cu too stable.", "Its gap is called direct or indirect in the zone of the magnetic cell, which is twice as large as the crystal's primitive cell and folds its bands.", "In our tests on five chlorides and bromides, the gap in r²SCAN with a U was up to 1.5 eV too narrow.", "r²SCAN+U+rVV10 can choose the wrong magnetic order, or give one to a crystal that really has none."], "structure": {"cell": {"a": 6.341, "b": 6.892, "c": 7.055, "alpha": 61.15, "beta": 78.83, "gamma": 86.3}, "sites": [["Rb", "2i", 0.2393, 0.3576, 0.2901], ["Cu", "2i", 0.484, 0.1117, 0.7943], ["Ni", "1a", 0, 0, 0], ["Cl", "2i", 0.1701, 0.8483, 0.315], ["Cl", "2i", 0.2264, 0.3398, 0.8236], ["Cl", "2i", 0.2721, 0.8466, 0.8145]], "relaxed_in": "r²SCAN+U+rVV10 (U = 2.4 eV on Ni)", "before_relaxation": {"source": "a calculated one from the Alexandria database", "space_group": "C2/m", "cell": {"a": 14.102, "b": 6.754, "c": 6.206, "beta": 102.69}, "sites": [["Rb", "4i", 0.2091, 0, 0.7072], ["Cu", "4i", 0.4704, 0, 0.2666], ["Ni", "2a", 0, 0, 0], ["Cl", "4i", 0.312, 0, 0.246], ["Cl", "8j", 0.0628, 0.229, 0.2451]]}}, "values": {"formation_energy_eV_per_atom": -1.305, "energy_above_hull_meV_per_atom": 37, "band_gap_eV": 1.58, "gap_is_direct": false, "least_direct_gap_eV": 1.67, "density_g_per_cm3": 3.57, "volume_Å3_per_atom": 24.07, "magnetic_order": "antiferromagnetic", "kind_of_order_is_decided_in_this_method": true, "net_moment_μB_per_formula_unit": 0.0, "dimensions_of_bonding": 3, "is_polar": false, "nearest_neighbours_Å": {"Cu–Cl": 2.17, "Ni–Cl": 2.4, "Rb–Cl": 3.22}, "neighbours": {"Rb": "11 Cl at 3.22 to 3.95 Å and 3 Cu (1 at 3.73, 1 at 3.82 and 1 at 3.89 Å)", "Cu": "3 Cl (1 at 2.17, 1 at 2.24 and 1 at 2.27 Å) and 1 Cu at 2.59 Å [CuCl₃, with angles of 99, 126 and 133°]", "Ni": "6 Cl (2 at 2.40, 2 at 2.45 and 2 at 2.46 Å) [NiCl₆ octahedron]", "Cl1": "1 Cu at 2.17 Å, 1 Ni at 2.40 Å (Cu–Cl–Ni 109°) and 3 Rb (1 at 3.22, 1 at 3.47 and 1 at 3.48 Å)", "Cl2": "1 Cu at 2.24 Å, 1 Ni at 2.45 Å (Cu–Cl–Ni 83°) and 4 Rb at 3.37 to 3.84 Å", "Cl3": "1 Cu at 2.27 Å, 1 Ni at 2.46 Å (Cu–Cl–Ni 82°) and 4 Rb at 3.40 to 3.95 Å"}, "shortest_distances_of_other_pairs_Å": {"Cu–Ni": 3.1}, "lowest_mixture_of_other_formulas": [{"formula": "RbCuCl3", "space_group": "I4/mcm", "share_of_atoms": 0.455, "formation_energy_eV_per_atom": -1.384, "structure_is_from": "the Materials Project"}, {"formula": "RbNiCl3", "space_group": "P6_3/mmc", "share_of_atoms": 0.455, "formation_energy_eV_per_atom": -1.567, "structure_is_from": "the Materials Project"}, {"formula": "Cu", "share_of_atoms": 0.091}], "energy_above_that_mixture_meV_per_atom": 37}, "notes_on_the_results": {"notes": ["The crystal's relaxation began in space group C2/m with 11 atoms in the primitive cell, and didn't keep that symmetry.", "Through its 3 Cl, Cu shares an edge with 1 Ni, and a corner with 1 Ni. Through its 6 Cl, Ni shares edges with 2 Cu, and corners with 2 Cu. That count leaves out Rb.", "Occupations of the d shells' natural orbitals, out of 1 for each spin, with U = 2.4 eV on Ni: Ni, majority 1.00 × 5 and minority 1.00 × 3, 0.18 × 2."]}, "run_times": {"relaxation_and_ground_state": ["The learned potential PET-OMat, first guess at the structure, which DFT may not use (11 atoms): 9 s on 4 vCPUs (AMD EPYC).", "r²SCAN+U+rVV10 single point, 6 runs (11 atoms): from 16 s (48 k-points, light settings) to 50 s (32 k-points, spin-polarised) on 4 vCPUs (Intel Xeon), summing to 3.5 min.", "r²SCAN+U+rVV10 single point, 27 runs: from 13 s (11 atoms, 160 k-points) to 77 s (22 atoms, 90 k-points, spin-polarised) on 16 vCPUs, summing to 11 min.", "r²SCAN+U+rVV10 relaxation, 9 runs: from 9 s (11 atoms, 80 k-points, 2 steps) to 7.8 min (22 atoms, 36 k-points, spin-polarised, 21 steps) on 16 vCPUs (Intel Xeon), summing to 20 min.", "r²SCAN+U+rVV10 single point with band energies, 2 runs (22 atoms, 90 k-points, spin-polarised): 83 s (bands at 93 k-points) and 91 s (bands at 30 k-points) on 16 vCPUs.", "Together these used 9.2 vCPU-hours."]}}